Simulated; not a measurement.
{"formula": "Gd5Ge3C", "space_group": "P6_3/mcm", "property": "Mössbauer parameters", "of": {"nucleus": "155Gd"}, "method": {"name": "r²SCAN", "program": "dft", "known_error": "In our tests its isomer shifts missed 17 measured ones by 0.02 mm/s on average, of a range of 0.7."}, "notes": ["The parameters are for atoms at rest. Velocities are for the γ ray of 86.5 keV. The coupling is eQVzz, for the ground level's tabulated quadrupole moment Q of +1270 mb (Stone, IAEA, INDC(NDS)-0833, 2021). A site's number counts its element's sites in the structure's order.", "The isomer shift is against a source in SmPd₃, from the density at the nucleus by a straight line that is fitted to the measured shifts of 17 sites. Thirteen of those sites are in closely related silicides, and none is in an oxide. In our tests on three metals, Vzz was 0.4 to 1.6 times the measured one.", "Spin–orbit coupling is left out, which can move the gradients at and beside Gd. In our tests it moved some heavy elements' by next to nothing, and Bi's in Bi₂Se₃ by over half.", "The gradients are those of the magnetic state, whose order, uneven filling of the orbitals or slight distortion can give a site a gradient or an asymmetry that the structure's symmetry forbids.", "A range runs over a site's atoms, which the magnetic state makes differ.", "The remaining notes are on the crystal's structure and ground state.", "r²SCAN can choose the wrong magnetic order in a metal."], "caution": "The crystal's structure or ground state is in some doubt; see the notes after the results.", "values": {"sites": {"Gd1": {"isomer_shift_mm_per_s": 0.37, "quadrupole_coupling_mm_per_s": 0.48, "Vzz_1e21_V_per_m2": 1.09, "asymmetry": 0.57, "Vzz_axis": "at 39° to its shortest bond (to Ge)"}, "Gd2": {"isomer_shift_mm_per_s": 0.38, "quadrupole_coupling_mm_per_s": {"from": -6.54, "to": -5.69}, "Vzz_1e21_V_per_m2": {"from": -14.9, "to": -12.9}, "asymmetry": {"from": 0.12, "to": 0.36}, "Vzz_axis": "at right angles to c"}}, "mean_isomer_shift_mm_per_s": 0.38}, "structure": {"cell": {"a": 8.622, "c": 6.506}, "sites": [["Gd", "4d", "1/3", "2/3", 0], ["Gd", "6g", 0.2209, 0, 0.25], ["Ge", "6g", 0.5892, 0, 0.25], ["C", "2b", 0, 0, 0]], "relaxed_in": "r²SCAN", "starting_structure": "a calculated one from the Open Quantum Materials Database"}, "ground_state": {"method": "r²SCAN", "program": "dft", "energy_above_hull_meV_per_atom": 39, "magnetic_order": "antiferromagnetic"}, "notes_on_the_results": {"notes": ["No hyperfine field is given, since in our tests at Eu and Gd its contact part was 3 to 8 times the whole measured field.", "The remaining notes are on the crystal's structure and ground state.", "In its magnetic order, a distortion strains the crystal by up to 0.3% and shifts atoms by up to 0.04 Å, which is averaged out in the structure that is given."]}, "run_times": {"this_property": ["r²SCAN single point with electric field gradients, 2 runs (36 atoms, spin-polarised): 1.9 min (105 k-points) and 2.4 min (120 k-points) on 16 vCPUs."]}}